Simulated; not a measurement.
{"formula": "Ba3Cu2Zn4", "space_group": "P-6m2", "property": "electric field gradients and quadrupole couplings", "method": {"name": "r²SCAN", "program": "dft", "known_error": "In our tests on 74 crystals, 83 quadrupole couplings of various elements lay typically 10% from the measured ones, and within 25% four times in five, though small ones can be far off."}, "notes": ["The gradients are for atoms at rest. Vzz is the tensor's principal value of largest size. A coupling is the size of eQVzz/h, for the isotope's tabulated quadrupole moment Q (Stone, IAEA, INDC(NDS)-0833, 2021). A site's number counts its element's sites in the structure's order."], "caution": "Some of these results are doubtful; see the notes after them.", "structure": {"cell": {"a": 4.504, "c": 27.669}, "sites": [["Ba", "2g", 0, 0, 0.0771], ["Ba", "2g", 0, 0, 0.2502], ["Ba", "2g", 0, 0, 0.4146], ["Cu", "1c", "1/3", "2/3", 0], ["Cu", "1e", "2/3", "1/3", 0], ["Cu", "2h", "1/3", "2/3", 0.3323], ["Zn", "1d", "1/3", "2/3", 0.5], ["Zn", "1f", "2/3", "1/3", 0.5], ["Zn", "2h", "1/3", "2/3", 0.1642], ["Zn", "2i", "2/3", "1/3", 0.1644], ["Zn", "2i", "2/3", "1/3", 0.3324]], "relaxed_in": "r²SCAN", "starting_structure": "a calculated one from the Alexandria database"}, "values": {"sites": {"Ba1": {"Vzz_1e21_V_per_m2": -5.83, "asymmetry": 0.0, "isotope": "137Ba", "quadrupole_coupling_size_MHz": 33.2, "highest_NQR_line_MHz": 16.6}, "Ba2": {"Vzz_1e21_V_per_m2": -8.13, "asymmetry": 0.0, "isotope": "137Ba", "quadrupole_coupling_size_MHz": 46.4, "highest_NQR_line_MHz": 23.2}, "Ba3": {"Vzz_1e21_V_per_m2": -8.12, "asymmetry": 0.0, "isotope": "137Ba", "quadrupole_coupling_size_MHz": 46.3, "highest_NQR_line_MHz": 23.2}, "Cu1": {"Vzz_1e21_V_per_m2": 4.76, "asymmetry": 0.0, "Vzz_axis": "along c", "isotope": "63Cu", "quadrupole_coupling_size_MHz": 25.3, "highest_NQR_line_MHz": 12.7}, "Cu2": {"Vzz_1e21_V_per_m2": 4.76, "asymmetry": 0.0, "Vzz_axis": "along c", "isotope": "63Cu", "quadrupole_coupling_size_MHz": 25.3, "highest_NQR_line_MHz": 12.7}, "Cu3": {"Vzz_1e21_V_per_m2": 4.76, "asymmetry": 0.0, "Vzz_axis": "along c", "isotope": "63Cu", "quadrupole_coupling_size_MHz": 25.3, "highest_NQR_line_MHz": 12.7}, "Zn1": {"Vzz_1e21_V_per_m2": 7.46, "asymmetry": 0.0, "isotope": "67Zn", "quadrupole_coupling_size_MHz": 22.0, "highest_NQR_line_MHz": 6.6}, "Zn2": {"Vzz_1e21_V_per_m2": 6.89, "asymmetry": 0.0, "isotope": "67Zn", "quadrupole_coupling_size_MHz": 20.3, "highest_NQR_line_MHz": 6.1}, "Zn3": {"Vzz_1e21_V_per_m2": 6.74, "asymmetry": 0.0, "isotope": "67Zn", "quadrupole_coupling_size_MHz": 19.9, "highest_NQR_line_MHz": 5.96}, "Zn4": {"Vzz_1e21_V_per_m2": 6.47, "asymmetry": 0.0, "isotope": "67Zn", "quadrupole_coupling_size_MHz": 19.1, "highest_NQR_line_MHz": 5.72}, "Zn5": {"Vzz_1e21_V_per_m2": 7.11, "asymmetry": 0.0, "isotope": "67Zn", "quadrupole_coupling_size_MHz": 21.0, "highest_NQR_line_MHz": 6.29}}}, "ground_state": {"method": "r²SCAN", "program": "dft", "energy_above_hull_meV_per_atom": 52, "magnetic_order": "none"}, "notes_on_the_results": {"notes": ["At Cu3, a coarser mesh of k-points changes the gradient by 10%.", "By Löwdin's projections, Cu1's d orbitals hold 9.81 electrons, and dxy + dx²−y² − (dxz + dyz)/2 − dz² is 0.00, with z along the axis of Vzz; Cu2's d orbitals hold 9.81 electrons, and dxy + dx²−y² − (dxz + dyz)/2 − dz² is 0.00, with z along the axis of Vzz; Cu3's d orbitals hold 9.81 electrons, and dxy + dx²−y² − (dxz + dyz)/2 − dz² is −0.01, with z along the axis of Vzz. These counts move charge from anions to cations, so they compare only between sites with like neighbours, and to about 0.03 electron. A positive imbalance makes Vzz more positive, but uneven p orbitals, which aren't counted, often outweigh it.", "At Ba1, Ba2, Ba3, Zn1, Zn2, Zn3, Zn4 and Zn5, a coarser mesh of k-points may change the gradient by up to a quarter, or by 0.04 × 10²¹ V/m² where it is small."]}, "run_times": {"this_property": ["r²SCAN single point with electric field gradients, 2 runs (18 atoms): 37 s (242 k-points) and 82 s (588 k-points) on 16 vCPUs (Intel Xeon).", "r²SCAN single point (18 atoms, 242 k-points): 38 s on 16 vCPUs (Intel Xeon).", "Together these used 42 vCPU-minutes."]}}